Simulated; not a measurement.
{"formula": "AgI3O8", "space_group": "Pnc2", "property": "point defect", "of": {"defect": "O vacancy", "site": ["O", "4c", 0.079, 0.2454, 0.4124]}, "method": {"name": "r²SCAN supercell at one k-point, searched from several starting structures in PBEsol, corrected for its size, and set against HSE06's band edges", "program": "VASP 6.6.1, with our DFT code for the band edges and the permittivity, and pydefect 0.10.1 for the correction", "known_error": "Seven anion vacancies' levels were 0.6 eV from measured ones on average; formation energies were 0.5 eV off for Schottky and Frenkel pairs, nearly all in halides, and a like calculation of neutral oxygen vacancies was 0.8 eV off."}, "notes": ["Charges from +2 to 0 were calculated, in a supercell of 96 atoms whose images lie 11.6 Å apart. There, at one mean-value k-point, away from Γ, VASP relaxed seven defect structures with PBEsol, and then, with r²SCAN, the best at each charge that the defect held. A relaxation stops, often at its first step in the second functional, once it is predicted to gain under 4 meV more in the first or 8 meV in the second, and that gain is counted. One that runs out of steps may have up to 50 meV left. The size correction (after Kumagai and Oba) uses a static permittivity of 8 to 22 by axis. Of three sites it is on the one that is lowest at a charge of +2, by 0.48 and 0.66 eV in PBEsol. Its other charges were started only there, and on another site its levels may differ. Of the eight sites that O has, only three were calculated.", "The remaining notes are on the crystal's structure and ground state.", "r²SCAN puts Cu's and Ag's filled d levels too high, so such a compound's gap is typically 0.8 to 1.5 eV too narrow, and can close.", "With spin–orbit coupling a gap in r²SCAN is usually too narrow, so it needn't be nearer the real one than the gap without."], "caution": "Some of these results are doubtful; see the notes after them.", "structure": {"cell": {"a": 8.19, "b": 8.168, "c": 11.74}, "sites": [["Ag", "2a", 0, 0, 0], ["Ag", "2b", 0.5, 0, 0.028], ["I", "2a", 0, 0, 0.5731], ["I", "2b", 0.5, 0, 0.4507], ["I", "4c", 0.2542, 0.2192, 0.8221], ["I", "4c", 0.2717, 0.7445, 0.705], ["O", "4c", 0.0526, 0.1655, 0.67], ["O", "4c", 0.079, 0.2454, 0.4124], ["O", "4c", 0.2348, 0.5689, 0.6152], ["O", "4c", 0.2336, 0.5903, 0.0877], ["O", "4c", 0.2755, 0.0031, 0.8461], ["O", "4c", 0.3331, 0.5445, 0.8531], ["O", "4c", 0.4188, 0.2387, 0.4379], ["O", "4c", 0.4876, 0.7382, 0.1822]], "relaxed_in": "r²SCAN", "starting_structure": "a measured one from the Crystallography Open Database"}, "values": {"host_band_gap_eV": 3.73, "stable_charges": [2, 0], "further_charges_may_be_stable": true, "transition_levels": [{"charges": "+2/0", "above_valence_band_eV": 1.21, "below_conduction_band_eV": 2.52}], "formation_energy_with_fermi_level_at_valence_band_top_eV": {"+2": -0.87, "+1": 0.47, "0": 1.55}, "formation_energy_with_fermi_level_in_mid_gap_eV": 1.55, "growth_for_these_energies": {"chemical_potentials_from_elements_at_0_K_eV": {"O": 0.0}, "in_equilibrium_with": ["solid AgIO₃ from the Materials Project"]}, "capture_of_a_carrier": {"charge_before": 2, "captures": "electron", "zero_phonon_line_eV": 2.38, "relaxation_energy_eV": 1.28, "mean_phonon_energy_meV": 29, "huang_rhys_factor": 44.1, "classical_barrier_to_nonradiative_capture_eV": 0.24, "emission_peak_if_radiative_eV": 1.11, "emission_width_at_300_K_eV": 0.64}}, "ground_state": {"method": "r²SCAN", "program": "our DFT code", "energy_above_hull_meV_per_atom": 0, "magnetic_order": "none"}, "notes_on_the_results": {"notes": ["Aligned by the mean electrostatic potential, HSE06's valence-band top lies 0.85 eV below r²SCAN's, and its conduction-band bottom 0.33 eV above r²SCAN's, whose gap is 2.55 eV with the supercell's settings. These values leave out spin–orbit coupling, which narrows the ground state's gap by 0.22 eV. Unless it is said below, a deep level stays put while those edges move, so its depth changes by that edge's shift.", "The level (+2/0) takes more than one electron at once (negative U), and there the charge +1 lies 0.13 eV higher.", "At a charge of +2, its nearest I (at first 1.81 Å away) moves about 0.65 Å outwards. At a charge of 0, its nearest I (at first 1.81 Å away) moves about 0.05 Å inwards.", "By these energies the crystal can't form from I₂ and O₂ at 1000 K and 1 bar (−1.06 eV for I and −1.10 eV for O), so the growth that needs the least of those gases is taken, whether or not it is the best.", "At a charge of +2 the defect can capture an electron from the conduction-band bottom, which frees 2.38 eV. The atoms then move, by 8.8 amu^½ Å in mass-weighted distance, and give 1.28 eV to phonons, so the emission peaks at 1.11 eV. Of that relaxation, 0.14 eV is the correction for the cell's size, mostly for the ions' polarisation beyond it. The motion and its forces are only those within the cell. By the forces that set off that motion, the phonons' mean energy is 29 meV, and so the Huang–Rhys factor is 44. That makes the band 0.45 eV wide at half its height in the cold, and 0.64 eV at 300 K. The two states' parabolas cross 0.24 eV up, which is the classical barrier to capture without light. Any error in HSE06's gap passes into these energies. This capture is at the level (+2/+1), 1.34 eV above the valence-band top and 2.38 eV below the conduction-band bottom. That isn't among the levels above, since the state at a charge of +1 misses being stable by 0.13 eV where it comes nearest. In that state, with one unpaired electron and 60% of the atoms' spin on one I and one O, its nearest I (at first 1.81 Å away) moves about 0.2 Å outwards. Stiff modes rule the phonons' mean energy, so the Huang–Rhys factor is a lower bound. The electron is taken from its band's edge, though by this method it first traps itself in this crystal, by 1.18 eV, which would lower the zero-phonon line by as much. In our tests in GaN, this method's emission peaks were 0.15 to 0.9 eV too low.", "No run was made at a negative charge, since the search stops where PBEsol shows no level of the defect's own for more electrons, so such a state isn't ruled out.", "With the Fermi level less than 0.43 eV above the valence-band top its energy is below zero, so it would form until it had pushed the Fermi level back.", "HSE06 often makes so wide a gap too narrow, by a few tenths of an eV or, in the widest, by over 2 eV, so levels may lie further from one edge or both than is given, and one just inside the true gap may be missed. The edges' error also passes into the formation energies of charged states, and of those with a shallow or localised carrier.", "The remaining notes are on the crystal's structure and ground state.", "The ground state's band edges weren't searched for again with spin–orbit coupling, so its gap with that may be too wide."]}, "run_times": {"this_property": ["Our DFT code, r²SCAN single point (48 atoms, 18 k-points): 40 s on 4 vCPUs (AMD EPYC).", "Our DFT code, HSE06 single point with band energies (48 atoms, 18 k-points, bands at 2 k-points): 9.1 min on 32 vCPUs (AMD EPYC).", "Our DFT code, r²SCAN single point with band energies (48 atoms, 24 k-points, bands at 4 k-points): 23 s on 16 vCPUs (AMD EPYC).", "Our DFT code, r²SCAN DFPT Γ-point phonons, permittivity and Born charges with their ground state (48 atoms, 24 k-points, further k-points of its own for the field's response): 8.5 min on 16 vCPUs (AMD EPYC).", "pydefect, finite-size charge corrections, 10 runs: 2 to 4 s each on 4 vCPUs, summing to 23 s.", "Its runs, timed or not, include those on the perfect crystal, and any on an element, but not those behind its hull of competing phases."]}}